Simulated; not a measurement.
{"formula": "Ga2SeS2", "space_group": "Cc", "property": "refractive index and optical absorption", "method": {"name": "r²SCAN by independent particles, moved to HSE06's gap, without excitons, local fields, phonons or spin–orbit coupling", "program": "dft", "known_error": "In our tests on 54 crystals with direct gaps over 1.2 eV, it missed the refractive index measured below the gap by 3% on average, while Abbe numbers were about a quarter too high, and absorption near the edge was often only half the measured."}, "notes": ["The onsets share the error of HSE06's gap. In our tests on 150 semiconductors to which it gave 1 to 4 eV, HSE06 missed the measured gap by 0.3 eV on average, and was up to about 1 eV too narrow in ionic ones.", "The remaining notes are on the crystal's structure and ground state.", "The gap in r²SCAN is typically 20 to 30% too narrow, by our tests."], "structure": {"cell": {"a": 11.419, "b": 6.621, "c": 7.08, "beta": 120.85}, "sites": [["Ga", "4a", 0, 0.0682, 0], ["Ga", "4a", 0.1609, 0.4087, 0.4872], ["Se", "4a", 0.2105, 0.0923, 0.6526], ["S", "4a", 0.0343, 0.4093, 0.1055], ["S", "4a", 0.3655, 0.4172, 0.1183]], "relaxed_in": "r²SCAN", "starting_structure": "a calculated one from the Open Quantum Materials Database"}, "values": {"refractive_index_at_long_wavelengths": 2.44, "electronic_permittivity": 5.97, "refractive_index_at_589_nm": 2.61, "refractive_index_at_589_nm_by_polarisation": {"at 9° from a": 2.57, "along b": 2.62, "nearly perpendicular to the ab plane": 2.65}, "birefringence_at_long_wavelengths": 0.073, "birefringence_at_589_nm": 0.082, "abbe_number": null, "onset_of_direct_absorption_at_1_per_μm_eV": 2.35, "onset_above_band_gap_eV": 0.15, "onset_of_direct_absorption_at_10_per_μm_eV": 3.6, "direct_absorption_at_589_nm_per_μm": 0, "efficiency_of_an_ideal_solar_cell_0.5_μm_thick_by_direct_absorption_percent": 13.7}, "ground_state": {"method": "r²SCAN", "program": "dft", "energy_above_hull_meV_per_atom": 13, "magnetic_order": "none"}, "notes_on_the_results": {"notes": ["Every transition is moved up by 0.53 eV, which makes the least direct gap 2.22 eV, as in HSE06. That is also its band gap, to within 0.02 eV.", "The transition across r²SCAN's least direct gap, at Γ, is allowed: its Kane energy 2|p|²/m is 1.50 eV, as a mean over polarisations.", "Some polarisation reaches 1 per μm at 2.23 eV, and at 2.94 eV all of them do, a spread of 0.71 eV. The first polarisation lies at 5° from c and the last nearly perpendicular to the bc plane, 89° apart.", "Up to 9 eV, the mean ε₂, smoothed by 0.1 eV, has peaks of 9.1 at 5.7 eV and 9.3 at 6.7 eV.", "The mean index rises by 0.1299 from 656 to 486 nm, for an Abbe number of 12.4, which doesn't count, since the crystal absorbs at or near those wavelengths.", "Sunlight (AM1.5G) offers 10.5 mA/cm² above the band gap of 2.21 eV, of which a film 500 nm thick on a mirror, with no reflection at its front, absorbs 7.9. With only the radiative loss of a perfect absorber with that gap, a film's efficiency would be 13.7%.", "The remaining notes are on the crystal's structure and ground state.", "The crystal lies 13 meV per atom above another structure of this formula, one built by analogy with a form of Ga₂TeS₂, in space group I4_1md."]}, "run_times": {"this_property": ["HSE06 single point with band energies (10 atoms, 48 k-points, bands at 4 k-points): 19 s on 16 vCPUs (AMD EPYC).", "r²SCAN single point with independent-particle optics (10 atoms, 72 k-points, 36-point k-mesh for the optics, 98 bands, k·p interpolation between the k-points): 35 s on 4 vCPUs (AMD EPYC).", "r²SCAN single point with independent-particle optics (10 atoms, 72 k-points, 1 k-point for the optics, 18 empty bands): 15 s on 4 vCPUs (AMD EPYC).", "Together these used 8.4 vCPU-minutes."]}}